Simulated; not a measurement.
{"formula": "La2Ni4InGe3", "space_group": "P-4m2", "property": "plasma frequency and Fermi velocity", "method": {"name": "r²SCAN", "program": "The DFT code and BoltzTraP2 26.3.1", "known_error": "In our tests on 28 metals, its plasma frequencies missed the measured ones by 13% in the median and were mostly too high, most of all in the magnets Fe and FeSn, at 1.7 and 2.6 times the measured."}, "notes": ["BoltzTraP2 interpolated the bands from 720 irreducible k-points. The sums over the Fermi surface are at 300 K, without spin–orbit coupling. The plasma frequency is Drude's, unscreened. All electrons are taken to have one mean free path λ, which isn't calculated. Correlations that make electrons heavier are left out."], "values": {"plasma_frequency_eV": 4.06, "rms_fermi_velocity_1e5_m_per_s": 4.03, "resistivity_times_mean_free_path_1e-16_ohm_m2": 13.3, "lowest_plasma_frequency_eV": 3.25, "highest_plasma_frequency_eV": 4.4, "resistivity_times_mean_free_path_along_best_axis_1e-16_ohm_m2": 10.8, "resistivity_times_mean_free_path_along_worst_axis_1e-16_ohm_m2": 24.5}, "structure": {"cell": {"a": 4.237, "c": 9.935}, "sites": [["La", "2g", 0, 0.5, 0.238], ["Ni", "1a", 0, 0, 0], ["Ni", "1b", 0.5, 0.5, 0], ["Ni", "2g", 0, 0.5, 0.6414], ["In", "1c", 0.5, 0.5, 0.5], ["Ge", "1d", 0, 0, 0.5], ["Ge", "2g", 0, 0.5, 0.8812]], "relaxed_in": "r²SCAN", "starting_structure": "a calculated one from the Alexandria database"}, "ground_state": {"method": "r²SCAN", "program": "dft", "energy_above_hull_meV_per_atom": 13, "magnetic_order": "none"}, "notes_on_the_results": {"notes": ["The plasma frequency is 4.40 eV in the ab plane and 3.25 along c, with a root mean square of 4.06. On their own k-mesh, these sums have 0.69 states per eV and atom at the Fermi level.", "The resistivity times λ is 10.8 × 10⁻¹⁶ Ω m² in the ab plane and 24.5 along c, with a harmonic mean of 13.3."]}, "run_times": {"this_property": ["r²SCAN single point with band energies (10 atoms, 256 k-points, bands at 50 k-points): 27 s on 4 vCPUs (AMD EPYC).", "r²SCAN single point with band energies, 6 runs (10 atoms, 256 k-points): from 13 s (bands at 126 k-points) to 37 s (bands at 720 k-points) on 16 vCPUs (AMD EPYC), summing to 2.6 min.", "BoltzTraP2, band interpolation and Boltzmann transport, 4 runs (10 atoms, 8 bands): from 5 s (50 irreducible k-points) to 10 s (720 irreducible k-points) on 4 vCPUs (AMD EPYC), summing to 25 s.", "Together these used 46 vCPU-minutes."]}}